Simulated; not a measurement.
{"formula": "ScTi4S8", "space_group": "R-3m", "property": "Bader charges", "method": {"name": "r²SCAN, with Bader's analysis of the density", "program": "our DFT code", "known_error": "In our tests on over 100 crystals, our DFT code's and VASP's mean charges of an element differed by 0.01 e in the median, and by about 0.3 e at most, in perchlorates, where our DFT code's match a calculation with all the electrons."}, "notes": ["Sites are numbered by element in the order of the structure's list, and are given only where an element's atoms differ by 0.05 e or more.", "A Bader charge is not an oxidation state: in a salt it's usually smaller, and in an alloy it also counts how the atoms share the space.", "Our own script averages the atoms' charges, and gives any maximum of the density on a bond between two like atoms of a non-metal or metalloid to those atoms.", "Electrons between the atoms, as in an electride, count as an atom's unless the density has a maximum there."], "values": {"mean_charges_e": {"Sc": 1.82, "Ti": 1.77, "S": -1.11}, "charges_of_unlike_sites_e": {"Ti1": 1.73, "Ti2": 1.79, "S1": -1.01, "S2": -1.15}, "mean_basin_volumes_Å3": {"Sc": 10.1, "Ti": 9.1, "S": 25.0}}, "structure": {"cell": {"a": 6.87, "c": 18.087}, "sites": [["Sc", "3a", 0, 0, 0], ["Ti", "3b", 0, 0, 0.5], ["Ti", "9d", 0.5, 0, 0.5], ["S", "6c", 0, 0, 0.2433], ["S", "18h", 0.1647, 0.8353, 0.5802]], "relaxed_in": "r²SCAN", "starting_structure": "a calculated one from the Alexandria database"}, "ground_state": {"method": "r²SCAN", "program": "our DFT code", "energy_above_hull_meV_per_atom": 7, "magnetic_order": "none"}, "run_times": {"this_property": ["Our DFT code, r²SCAN single point with Bader charges (13 atoms, 7×7×7 k-mesh): 27 s on 4 vCPUs (AMD EPYC)."]}}